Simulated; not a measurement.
{"formula": "Sr2Rh2Ge", "space_group": "Fdd2", "property": "relaxed structure and formation energy", "method": {"name": "r²SCAN", "program": "dft", "known_error": "On alloys and other crystals with few anions or none in our tests, it missed measured formation enthalpies by 0.05 eV per atom and volumes by 1.5% on average. Its competing phases and elements may have used any of our builds. Put on one zero, their energies agreed within 0.13 meV per atom in nine of ten, but about one magnetic run in fifty ended in another state."}, "notes": ["A learned potential took the relaxation's first steps, and DFT finished it. No distortion of lower symmetry was looked for, except any that an order of spins or orbitals brings, so the crystal may be unstable against one.", "The hull is built from a list of measured and predicted phases of these elements, in the same method. Most of those were relaxed by a learned potential and then loosely by DFT, which in a few left the potential's cell as it was.", "In our tests the cohesive energies of 22 transition metals missed by 0.4 eV per atom on average, and a compound carries its elements' errors in proportion.", "The states at the Fermi level are averaged over about 0.1 eV.", "The formation energy is relative to fcc Sr (ferromagnetic in r²SCAN, unlike the real metal; the moments lower that metal by about 8 meV per Sr atom), fcc Rh and diamond Ge."], "structure": {"cell": {"a": 10.41, "b": 15.026, "c": 5.941}, "sites": [["Sr", "16b", 0.0791, 0.2013, 0], ["Rh", "16b", 0.0942, 0.1299, 0.4917], ["Ge", "8a", 0, 0, 0.2963]], "relaxed_in": "r²SCAN", "before_relaxation": {"source": "a guess, made by putting other elements into another crystal's structure, and relaxing or resizing it with learned potentials", "space_group": "Fdd2", "cell": {"a": 10.305, "b": 15.158, "c": 5.969}, "sites": [["Sr", "16b", 0.0796, 0.2031, 0], ["Rh", "16b", 0.0956, 0.1301, 0.4854], ["Ge", "8a", 0, 0, 0.2959]]}}, "values": {"formation_energy_eV_per_atom": -0.595, "energy_above_hull_meV_per_atom": 0, "cohesive_energy_eV_per_atom": 4.27, "band_gap_eV": 0.0, "states_at_fermi_level_per_eV_per_atom": 0.42, "unenhanced_sommerfeld_coefficient_mJ_per_K2_per_mol_of_atoms": 0.99, "density_g_per_cm3": 6.49, "volume_Å3_per_atom": 23.23, "magnetic_order": "none", "dimensions_of_bonding": 3, "is_polar": true, "nearest_neighbours_Å": {"Rh–Ge": 2.45, "Sr–Rh": 3.09}, "neighbours": {"Sr": "6 Rh at 3.09 to 3.39 Å, 4 Ge at 3.31 to 3.77 Å and 5 Sr (2 at 3.70, 2 at 3.77 and 1 at 3.85 Å)", "Rh": "2 Ge at 2.45 and 2.47 Å (155° apart), 2 Rh at 3.00 Å and 6 Sr at 3.09 to 3.39 Å", "Ge": "4 Rh (2 at 2.45 and 2 at 2.47 Å) and 8 Sr at 3.31 to 3.77 Å [distorted icosahedron]"}, "lowest_mixture_of_other_formulas": [{"formula": "Sr2Rh3Ge", "space_group": "R-3m", "share_of_atoms": 0.533, "formation_energy_eV_per_atom": -0.527, "structure_is_from": "Alexandria"}, {"formula": "Sr3Rh2Ge2", "space_group": "Pbcm", "share_of_atoms": 0.389, "formation_energy_eV_per_atom": -0.676, "structure_is_from": "Alexandria"}, {"formula": "Sr5Rh2", "space_group": "C2/c", "share_of_atoms": 0.078, "formation_energy_eV_per_atom": -0.195, "structure_is_from": "Alexandria"}], "energy_above_that_mixture_meV_per_atom": -36}, "notes_on_the_results": {"notes": ["Another structure of this formula, one from OQMD in space group C2/c, lies 15 meV per atom above the crystal.", "The relaxed crystal is itself among the listed phases, one built by analogy with a form of Ca₂Pd₂Ge.", "No lower state came from starting with parallel spins."]}, "run_times": {"relaxation_and_ground_state": ["The learned potential PET-MAD, first guess at the structure, which DFT may not use (10 atoms): 8 s on 4 vCPUs (AMD EPYC).", "r²SCAN single point, 4 runs (10 atoms): from 13 s (144 k-points, light settings) to 25 s (144 k-points, spin-polarised, light settings) on 4 vCPUs (AMD EPYC), summing to 80 s.", "r²SCAN single point (10 atoms, 480 k-points): 15 s on 16 vCPUs (AMD EPYC).", "r²SCAN relaxation (10 atoms, 192 k-points, 5 steps): 16 s on 16 vCPUs (AMD EPYC).", "r²SCAN single point with band energies (10 atoms, 240 k-points, bands at 195 k-points): 22 s on 16 vCPUs (AMD EPYC).", "Together these used 20 vCPU-minutes."]}}